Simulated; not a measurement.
{"material": "amorphous Ge₀.₉Mg₀.₁O₁.₉ on GaN", "family": "amorphous insulators on GaN and silicon carbide", "design": {"channel": "GaN", "host": "Ge", "guest": "Mg", "share": 0.1, "nitrogen": 0}, "what": "one periodic stack of amorphous Ge₀.₉Mg₀.₁O₁.₉ and GaN(0001), with two interfaces", "formula": "Ga120Mg4Ge37H18N120O87", "method": "Quenched from the melt with the learned potential PET-MAD, and partly relaxed in r²SCAN with the channel's inner planes held. The barriers use this stack's line-up, HSE06 edges for the channel, and dielectric-dependent PBE0 edges for the vibrating glass. The channel is two mirrored halves, whose backs are capped with hydrogen and face each other across a gap.", "check_against_measurements": {"summary": "Barriers for holes were compared with 18 photoemission values from three groups, mostly of simple oxides on GaN. A change of insulator within one group's values was 0.63 eV off, against 1.03 eV for predicting no change, but among the metal oxides alone it was hardly better than predicting no change. Barriers for electrons failed the same check (1.6 eV off, no better than no change), and oxynitrides, the interface's own dipole and the other properties are unchecked.", "properties": {"barrier for holes": {"bar": "missed, with an error in a change of 0.63 eV, where 0.5 was allowed and predicting no change gives 1.03", "least_change_taken_as_resolved": "0.65 eV"}}, "failed": {"barrier for electrons": "an error in a change of 1.63 eV, against a bar of 0.50 and 1.60 for predicting no change"}}, "known_limit": "Against 12 measured cases on GaN and SiC, ten of this method's conduction edges were within about 0.8 eV, as often high as low. MgO's was about 3 eV too low, and that of an oxide of Al and Ti 1.5 eV too high. So a change in the barrier for electrons between insulators was no better than predicting none.", "caveats": ["By our own rule, a cell is partly crystallised if its cations' strongest Bragg peak is over half a perfect crystal's. Glassy ones have 0.15 to 0.4 of it, and some lie between.", "The hybrid's gaps of these glasses can miss those of real films by about 2 eV either way. Silica's is 9.9 eV against a measured 8.9 (Afanas'ev and Stesmans, 2000), and MgO's barriers on GaN are 2.3 eV for holes and 0.1 for electrons, against a measured 1.2 and 2.8 (Supardan and colleagues, 2019)."], "quench_ps": 13.8, "partly_crystallised": false, "strongest_bragg_peak_of_the_cations": 0.205, "barriers_ev": {"electrons": 1.088, "holes": 2.034}, "r2scan_gap_at_one_k_point_ev": 1.885, "largest_force_left_ev_angstrom": 0.054, "structure_from_learned_potential": {"lattice_angstrom": [[9.567, 5.524, 0.0], [-9.567, 5.524, 0.0], [0.0, 0.0, 48.313]], "sites_fractional": [["Ga", 0.0017, 0.4968, 0.5821], ["Ga", 0.1652, 0.8315, 0.5817], ["Ga", 0.0003, 0.9968, 0.5789], ["Ga", 0.1694, 0.3326, 0.5811], ["Ga", 0.3366, 0.6682, 0.5823], ["Ga", 0.3329, 0.1632, 0.5779], ["Ga", 0.5023, 0.4996, 0.5806], ["Ga", 0.6703, 0.8336, 0.5823], ["Ga", 0.5016, 0.998, 0.5812], ["Ga", 0.6669, 0.3338, 0.5813], ["Ga", 0.837, 0.67, 0.581], ["Ga", 0.8355, 0.1628, 0.5782], ["N", 0.1677, 0.6642, 0.5687], ["N", 0.3342, 0.9954, 0.5671], ["N", 0.167, 0.1665, 0.5671], ["N", 0.3336, 0.5004, 0.5683], ["N", 0.5029, 0.833, 0.5682], ["N", 0.5004, 0.333, 0.5667], ["N", 0.6676, 0.667, 0.5677], ["N", 0.8345, 0.9965, 0.5662], ["N", 0.6688, 0.1668, 0.5677], ["N", 0.8354, 0.4991, 0.5687], ["N", 0.003, 0.8336, 0.566], ["N", 0.0031, 0.3327, 0.5671], ["Ga", 0.1669, 0.6664, 0.5279], ["Ga", 0.3331, 0.9982, 0.527], ["Ga", 0.1663, 0.1668, 0.5267], ["Ga", 0.3333, 0.5004, 0.5276], ["Ga", 0.5007, 0.8333, 0.5277], ["Ga", 0.5006, 0.334, 0.5268], ["Ga", 0.6672, 0.6674, 0.5275], ["Ga", 0.833, 0.9987, 0.5265], ["Ga", 0.6664, 0.1667, 0.5272], ["Ga", 0.8339, 0.5, 0.5278], ["Ga", 0.0006, 0.8331, 0.5266], ["Ga", 0.0009, 0.3339, 0.527], ["N", 0.0, 0.5, 0.5137], ["N", 0.1667, 0.8333, 0.5137], ["N", 0.0, 0.0, 0.5137], ["N", 0.1667, 0.3333, 0.5137], ["N", 0.3333, 0.6667, 0.5137], ["N", 0.3333, 0.1667, 0.5137], ["N", 0.5, 0.5, 0.5137], ["N", 0.6667, 0.8333, 0.5137], ["N", 0.5, 0.0, 0.5137], ["N", 0.6667, 0.3333, 0.5137], ["N", 0.8333, 0.6667, 0.5137], ["N", 0.8333, 0.1667, 0.5137], ["Ga", 0.0, 0.5, 0.4732], ["Ga", 0.1667, 0.8333, 0.4732], ["Ga", 0.0, 0.0, 0.4732], ["Ga", 0.1667, 0.3333, 0.4732], ["Ga", 0.3333, 0.6667, 0.4732], ["Ga", 0.3333, 0.1667, 0.4732], ["Ga", 0.5, 0.5, 0.4732], ["Ga", 0.6667, 0.8333, 0.4732], ["Ga", 0.5, 0.0, 0.4732], ["Ga", 0.6667, 0.3333, 0.4732], ["Ga", 0.8333, 0.6667, 0.4732], ["Ga", 0.8333, 0.1667, 0.4732], ["N", 0.1667, 0.6667, 0.46], ["N", 0.3333, 1.0, 0.46], ["N", 0.1667, 0.1667, 0.46], ["N", 0.3333, 0.5, 0.46], ["N", 0.5, 0.8333, 0.46], ["N", 0.5, 0.3333, 0.46], ["N", 0.6667, 0.6667, 0.46], ["N", 0.8333, 1.0, 0.46], ["N", 0.6667, 0.1667, 0.46], ["N", 0.8333, 0.5, 0.46], ["N", 0.0, 0.8333, 0.46], ["N", 1.0, 0.3333, 0.46], ["Ga", 0.1667, 0.6667, 0.4195], ["Ga", 0.3333, 1.0, 0.4195], ["Ga", 0.1667, 0.1667, 0.4195], ["Ga", 0.3333, 0.5, 0.4195], ["Ga", 0.5, 0.8333, 0.4195], ["Ga", 0.5, 0.3333, 0.4195], ["Ga", 0.6667, 0.6667, 0.4195], ["Ga", 0.8333, 1.0, 0.4195], ["Ga", 0.6667, 0.1667, 0.4195], ["Ga", 0.8333, 0.5, 0.4195], ["Ga", 0.0, 0.8333, 0.4195], ["Ga", 1.0, 0.3333, 0.4195], ["N", 0.0, 0.5, 0.4062], ["N", 0.1667, 0.8333, 0.4062], ["N", 0.0, 0.0, 0.4062], ["N", 0.1667, 0.3333, 0.4062], ["N", 0.3333, 0.6667, 0.4062], ["N", 0.3333, 0.1667, 0.4062], ["N", 0.5, 0.5, 0.4062], ["N", 0.6667, 0.8333, 0.4062], ["N", 0.5, 0.0, 0.4062], ["N", 0.6667, 0.3333, 0.4062], ["N", 0.8333, 0.6667, 0.4062], ["N", 0.8333, 0.1667, 0.4062], ["Ga", 0.0, 0.5, 0.3657], ["Ga", 0.1667, 0.8333, 0.3657], ["Ga", 0.0, 0.0, 0.3657], ["Ga", 0.1667, 0.3333, 0.3657], ["Ga", 0.3333, 0.6667, 0.3657], ["Ga", 0.3333, 0.1667, 0.3657], ["Ga", 0.5, 0.5, 0.3657], ["Ga", 0.6667, 0.8333, 0.3657], ["Ga", 0.5, 0.0, 0.3657], ["Ga", 0.6667, 0.3333, 0.3657], ["Ga", 0.8333, 0.6667, 0.3657], ["Ga", 0.8333, 0.1667, 0.3657], ["N", 0.1667, 0.6667, 0.3525], ["N", 0.3333, 1.0, 0.3525], ["N", 0.1667, 0.1667, 0.3525], ["N", 0.3333, 0.5, 0.3525], ["N", 0.5, 0.8333, 0.3525], ["N", 0.5, 0.3333, 0.3525], ["N", 0.6667, 0.6667, 0.3525], ["N", 0.8333, 1.0, 0.3525], ["N", 0.6667, 0.1667, 0.3525], ["N", 0.8333, 0.5, 0.3525], ["N", 0.0, 0.8333, 0.3525], ["N", 1.0, 0.3333, 0.3525], ["H", 0.3333, 1.0, 0.3314], ["H", 0.1667, 0.1667, 0.3314], ["H", 0.3333, 0.5, 0.3314], ["H", 0.5, 0.8333, 0.3314], ["H", 0.6667, 0.6667, 0.3314], ["H", 0.6667, 0.1667, 0.3314], ["H", 0.8333, 0.5, 0.3314], ["H", 0.0, 0.8333, 0.3314], ["H", 1.0, 0.3333, 0.3314], ["Ga", 0.0027, 0.5018, 0.0001], ["Ga", 0.1653, 0.8345, 0.0006], ["Ga", 0.0002, 0.0008, 0.9992], ["Ga", 0.1683, 0.3342, 0.0011], ["Ga", 0.3319, 0.6712, 0.0019], ["Ga", 0.3326, 0.1643, 0.0008], ["Ga", 0.497, 0.4997, 0.0025], ["Ga", 0.6661, 0.8322, 0.0011], ["Ga", 0.5011, 0.0033, 0.0009], ["Ga", 0.6648, 0.336, 0.9991], ["Ga", 0.8283, 0.6681, 0.0004], ["Ga", 0.8363, 0.1698, 0.9994], ["N", 0.1665, 0.6688, 0.0146], ["N", 0.3334, 0.999, 0.014], ["N", 0.1676, 0.1671, 0.0137], ["N", 0.3309, 0.503, 0.0134], ["N", 0.5009, 0.8351, 0.0137], ["N", 0.4982, 0.3337, 0.0138], ["N", 0.6611, 0.6659, 0.0149], ["N", 0.8314, 0.9994, 0.0128], ["N", 0.6696, 0.1714, 0.0125], ["N", 0.8332, 0.5014, 0.0121], ["N", 0.9976, 0.8344, 0.013], ["N", 0.0025, 0.3353, 0.0137], ["Ga", 0.1663, 0.6669, 0.0542], ["Ga", 0.3332, 0.9995, 0.054], ["Ga", 0.1667, 0.1663, 0.0538], ["Ga", 0.3326, 0.5002, 0.0541], ["Ga", 0.5005, 0.8337, 0.0541], ["Ga", 0.5, 0.3328, 0.054], ["Ga", 0.6664, 0.6669, 0.0546], ["Ga", 0.8335, 0.0002, 0.0533], ["Ga", 0.6677, 0.1678, 0.0532], ["Ga", 0.8334, 0.5001, 0.0531], ["Ga", 0.9998, 0.8338, 0.0534], ["Ga", 0.0003, 0.3337, 0.0537], ["N", 0.0, 0.5, 0.067], ["N", 0.1667, 0.8333, 0.067], ["N", 0.0, 0.0, 0.067], ["N", 0.1667, 0.3333, 0.067], ["N", 0.3333, 0.6667, 0.067], ["N", 0.3333, 0.1667, 0.067], ["N", 0.5, 0.5, 0.067], ["N", 0.6667, 0.8333, 0.067], ["N", 0.5, 0.0, 0.067], ["N", 0.6667, 0.3333, 0.067], ["N", 0.8333, 0.6667, 0.067], ["N", 0.8333, 0.1667, 0.067], ["Ga", 0.0, 0.5, 0.1075], ["Ga", 0.1667, 0.8333, 0.1075], ["Ga", 0.0, 0.0, 0.1075], ["Ga", 0.1667, 0.3333, 0.1075], ["Ga", 0.3333, 0.6667, 0.1075], ["Ga", 0.3333, 0.1667, 0.1075], ["Ga", 0.5, 0.5, 0.1075], ["Ga", 0.6667, 0.8333, 0.1075], ["Ga", 0.5, 0.0, 0.1075], ["Ga", 0.6667, 0.3333, 0.1075], ["Ga", 0.8333, 0.6667, 0.1075], ["Ga", 0.8333, 0.1667, 0.1075], ["N", 0.1667, 0.6667, 0.1208], ["N", 0.3333, 1.0, 0.1208], ["N", 0.1667, 0.1667, 0.1208], ["N", 0.3333, 0.5, 0.1208], ["N", 0.5, 0.8333, 0.1208], ["N", 0.5, 0.3333, 0.1208], ["N", 0.6667, 0.6667, 0.1208], ["N", 0.8333, 1.0, 0.1208], ["N", 0.6667, 0.1667, 0.1208], ["N", 0.8333, 0.5, 0.1208], ["N", 0.0, 0.8333, 0.1208], ["N", 1.0, 0.3333, 0.1208], ["Ga", 0.1667, 0.6667, 0.1613], ["Ga", 0.3333, 1.0, 0.1613], ["Ga", 0.1667, 0.1667, 0.1613], ["Ga", 0.3333, 0.5, 0.1613], ["Ga", 0.5, 0.8333, 0.1613], ["Ga", 0.5, 0.3333, 0.1613], ["Ga", 0.6667, 0.6667, 0.1613], ["Ga", 0.8333, 1.0, 0.1613], ["Ga", 0.6667, 0.1667, 0.1613], ["Ga", 0.8333, 0.5, 0.1613], ["Ga", 0.0, 0.8333, 0.1613], ["Ga", 1.0, 0.3333, 0.1613], ["N", 0.0, 0.5, 0.1745], ["N", 0.1667, 0.8333, 0.1745], ["N", 0.0, 0.0, 0.1745], ["N", 0.1667, 0.3333, 0.1745], ["N", 0.3333, 0.6667, 0.1745], ["N", 0.3333, 0.1667, 0.1745], ["N", 0.5, 0.5, 0.1745], ["N", 0.6667, 0.8333, 0.1745], ["N", 0.5, 0.0, 0.1745], ["N", 0.6667, 0.3333, 0.1745], ["N", 0.8333, 0.6667, 0.1745], ["N", 0.8333, 0.1667, 0.1745], ["Ga", 0.0, 0.5, 0.215], ["Ga", 0.1667, 0.8333, 0.215], ["Ga", 0.0, 0.0, 0.215], ["Ga", 0.1667, 0.3333, 0.215], ["Ga", 0.3333, 0.6667, 0.215], ["Ga", 0.3333, 0.1667, 0.215], ["Ga", 0.5, 0.5, 0.215], ["Ga", 0.6667, 0.8333, 0.215], ["Ga", 0.5, 0.0, 0.215], ["Ga", 0.6667, 0.3333, 0.215], ["Ga", 0.8333, 0.6667, 0.215], ["Ga", 0.8333, 0.1667, 0.215], ["N", 0.1667, 0.6667, 0.2283], ["N", 0.3333, 1.0, 0.2283], ["N", 0.1667, 0.1667, 0.2283], ["N", 0.3333, 0.5, 0.2283], ["N", 0.5, 0.8333, 0.2283], ["N", 0.5, 0.3333, 0.2283], ["N", 0.6667, 0.6667, 0.2283], ["N", 0.8333, 1.0, 0.2283], ["N", 0.6667, 0.1667, 0.2283], ["N", 0.8333, 0.5, 0.2283], ["N", 0.0, 0.8333, 0.2283], ["N", 1.0, 0.3333, 0.2283], ["H", 0.3333, 1.0, 0.2494], ["H", 0.1667, 0.1667, 0.2494], ["H", 0.3333, 0.5, 0.2494], ["H", 0.5, 0.8333, 0.2494], ["H", 0.6667, 0.6667, 0.2494], ["H", 0.6667, 0.1667, 0.2494], ["H", 0.8333, 0.5, 0.2494], ["H", 0.0, 0.8333, 0.2494], ["H", 1.0, 0.3333, 0.2494], ["O", 0.4983, 0.5181, 0.6176], ["O", 0.2588, 0.6448, 0.797], ["O", 0.012, 0.0296, 0.962], ["O", 0.3654, 0.5309, 0.6661], ["O", 0.8425, 0.8649, 0.7603], ["O", 0.9976, 0.1604, 0.9128], ["Ge", 0.4568, 0.9914, 0.8187], ["O", 0.099, 0.6102, 0.8582], ["O", 0.8214, 0.6692, 0.86], ["Ge", 0.1699, 0.9719, 0.6978], ["Ge", 0.5718, 0.0355, 0.7594], ["O", 0.2994, 0.6608, 0.7206], ["Ge", 0.9658, 0.5373, 0.834], ["O", 0.0005, 0.9907, 0.6181], ["O", 0.5609, 0.6817, 0.7224], ["O", 0.87, 0.1535, 0.616], ["Ge", 0.1512, 0.5615, 0.8898], ["O", 0.2085, 0.4585, 0.9164], ["O", 0.1409, 0.9705, 0.6618], ["O", 0.6271, 0.8048, 0.9608], ["Ge", 0.4636, 0.2531, 0.6915], ["O", 0.1143, 0.4523, 0.7539], ["O", 0.6884, 0.8749, 0.6194], ["Ge", 0.1348, 0.4718, 0.7892], ["O", 0.7177, 0.0602, 0.7753], ["O", 0.6819, 0.5714, 0.8073], ["O", 0.3038, 0.1878, 0.8714], ["O", 0.429, 0.3787, 0.7113], ["O", 0.3451, 0.1424, 0.9635], ["Ge", 0.1712, 0.6758, 0.7027], ["O", 0.786, 0.6841, 0.965], ["O", 0.8688, 0.156, 0.8227], ["O", 0.0429, 0.5163, 0.9631], ["O", 0.9455, 0.3251, 0.6662], ["O", 0.1847, 0.6446, 0.6667], ["Ge", 0.4733, 0.7173, 0.8926], ["O", 0.637, 0.5518, 0.6707], ["Mg", 0.5593, 0.9946, 0.6565], ["O", 0.9824, 0.4174, 0.898], ["O", 0.8523, 0.6972, 0.6176], ["O", 0.3607, 0.7079, 0.6197], ["Ge", 0.1568, 0.6754, 0.9485], ["O", 0.957, 0.2423, 0.717], ["Ge", 0.002, 0.303, 0.6336], ["Ge", 0.8418, 0.9882, 0.6378], ["O", 0.8074, 0.9788, 0.7074], ["O", 0.634, 0.3219, 0.619], ["O", 0.5039, 0.8654, 0.912], ["Ge", 0.0486, 0.2278, 0.8282], ["O", 0.333, 0.1055, 0.7079], ["Ge", 0.4849, 0.1721, 0.6304], ["O", 0.0063, 0.5275, 0.7073], ["Ge", 0.8903, 0.138, 0.6872], ["O", 0.3223, 0.6286, 0.8741], ["Ge", 0.6787, 0.6242, 0.8801], ["Ge", 0.5231, 0.5121, 0.7343], ["O", 0.5471, 0.45, 0.8714], ["Ge", 0.6425, 0.6519, 0.9452], ["Mg", 0.7674, 0.9263, 0.7884], ["Ge", 0.4983, 0.8488, 0.9477], ["O", 0.4804, 0.6182, 0.9221], ["O", 0.0596, 0.0003, 0.7186], ["Ge", 0.414, 0.7058, 0.8153], ["O", 0.4312, 0.9498, 0.7842], ["Ge", 0.8307, 0.7146, 0.8237], ["O", 0.5261, 0.9358, 0.7282], ["Ge", 0.7703, 0.2145, 0.8426], ["O", 0.0026, 0.1326, 0.66], ["Ge", 0.3299, 0.4479, 0.9365], ["Ge", 0.481, 0.4812, 0.6518], ["Ge", 0.9741, 0.3927, 0.7313], ["Mg", 0.1799, 0.1509, 0.6411], ["Ge", 0.5421, 0.5851, 0.7958], ["O", 0.1769, 0.696, 0.9133], ["O", 0.4461, 0.8472, 0.8364], ["O", 0.3285, 0.1524, 0.6162], ["O", 0.5235, 0.9993, 0.963], ["O", 0.5632, 0.7594, 0.7924], ["O", 0.5192, 0.212, 0.909], ["O", 0.503, 0.0265, 0.6191], ["O", 0.6172, 0.7415, 0.8737], ["O", 0.8382, 0.8691, 0.82], ["O", 0.9456, 0.6785, 0.6643], ["O", 0.1596, 0.8183, 0.9632], ["Ge", 0.0035, 0.8254, 0.6362], ["O", 0.1598, 0.3366, 0.8026], ["O", 0.1588, 0.315, 0.6205], ["O", 0.4826, 0.5086, 0.9634], ["O", 0.3923, 0.3332, 0.9231], ["O", 0.1427, 0.8224, 0.619], ["O", 0.4275, 0.5579, 0.8247], ["O", 0.1876, 0.3226, 0.9616], ["O", 0.6387, 0.314, 0.7027], ["O", 0.7494, 0.0474, 0.6625], ["O", 0.9873, 0.4408, 0.8075], ["O", 0.468, 0.8095, 0.6762], ["Ge", 0.4518, 0.3023, 0.8904], ["O", 0.5526, 0.184, 0.7546], ["Ge", 0.477, 0.7745, 0.7135], ["O", 0.3358, 0.7015, 0.9616], ["Ge", 0.9603, 0.2562, 0.8889], ["O", 0.1022, 0.0974, 0.8277], ["O", 0.0016, 0.457, 0.62], ["O", 0.8607, 0.854, 0.6585], ["O", 0.5948, 0.1403, 0.8331], ["O", 0.9631, 0.6751, 0.8167], ["Ge", 0.0117, 0.174, 0.9485], ["Ge", 0.3456, 0.6676, 0.6537], ["Ge", 0.8011, 0.6941, 0.6762], ["O", 0.0844, 0.2968, 0.8617], ["O", 0.7175, 0.6255, 0.9151], ["O", 0.878, 0.1931, 0.9625], ["O", 0.3057, 0.0015, 0.8289], ["O", 0.8128, 0.3892, 0.847], ["O", 0.6628, 0.4923, 0.7469], ["O", 0.8307, 0.3695, 0.7498], ["Ge", 0.2475, 0.106, 0.8404], ["O", 0.1719, 0.8252, 0.7113], ["O", 0.7897, 0.1572, 0.8758], ["Mg", 0.9741, 0.5175, 0.6584], ["O", 0.4944, 0.1341, 0.6653], ["Ge", 0.6698, 0.3419, 0.7384], ["Ge", 0.4882, 0.2433, 0.9437], ["Ge", 0.8797, 0.8946, 0.7264], ["O", 0.4419, 0.4939, 0.7672], ["O", 0.8268, 0.7272, 0.7111], ["O", 0.4002, 0.3004, 0.6602], ["O", 0.6417, 0.3426, 0.9612]]}, "structure_after_r2scan": {"lattice_angstrom": [[9.567, 5.524, 0.0], [-9.567, 5.524, 0.0], [0.0, 0.0, 48.313]], "sites_fractional": [["Ga", 0.0014, 0.4979, 0.5817], ["Ga", 0.1645, 0.833, 0.5821], ["Ga", 0.9998, 0.9978, 0.5786], ["Ga", 0.1694, 0.334, 0.5807], ["Ga", 0.3367, 0.67, 0.5825], ["Ga", 0.3328, 0.1646, 0.578], ["Ga", 0.5033, 0.5016, 0.5811], ["Ga", 0.6699, 0.8352, 0.5817], ["Ga", 0.5008, 0.0002, 0.5809], ["Ga", 0.6672, 0.3352, 0.581], ["Ga", 0.8369, 0.6706, 0.5809], ["Ga", 0.8355, 0.1645, 0.5776], ["N", 0.1679, 0.6662, 0.569], ["N", 0.3329, 0.9966, 0.5671], ["N", 0.1669, 0.1676, 0.5671], ["N", 0.3348, 0.5024, 0.5686], ["N", 0.502, 0.8344, 0.5682], ["N", 0.5004, 0.3348, 0.5669], ["N", 0.6681, 0.6683, 0.5677], ["N", 0.8345, 0.998, 0.5659], ["N", 0.6687, 0.1679, 0.5675], ["N", 0.8355, 0.5002, 0.5685], ["N", 0.0028, 0.8346, 0.5661], ["N", 0.0036, 0.3344, 0.5669], ["Ga", 0.167, 0.6669, 0.528], ["Ga", 0.3328, 0.9984, 0.527], ["Ga", 0.1664, 0.167, 0.5267], ["Ga", 0.3337, 0.5009, 0.5277], ["Ga", 0.5004, 0.8335, 0.5277], ["Ga", 0.5006, 0.3344, 0.5269], ["Ga", 0.6672, 0.6674, 0.5275], ["Ga", 0.833, 0.9988, 0.5263], ["Ga", 0.6663, 0.1669, 0.5271], ["Ga", 0.8339, 0.5002, 0.5277], ["Ga", 0.0006, 0.8331, 0.5267], ["Ga", 0.0011, 0.3343, 0.5268], ["N", 0.0, 0.5, 0.5137], ["N", 0.1667, 0.8333, 0.5137], ["N", 0.0, 0.0, 0.5137], ["N", 0.1667, 0.3333, 0.5137], ["N", 0.3333, 0.6667, 0.5137], ["N", 0.3333, 0.1667, 0.5137], ["N", 0.5, 0.5, 0.5137], ["N", 0.6667, 0.8333, 0.5137], ["N", 0.5, 0.0, 0.5137], ["N", 0.6667, 0.3333, 0.5137], ["N", 0.8333, 0.6667, 0.5137], ["N", 0.8333, 0.1667, 0.5137], ["Ga", 0.0, 0.5, 0.4732], ["Ga", 0.1667, 0.8333, 0.4732], ["Ga", 0.0, 0.0, 0.4732], ["Ga", 0.1667, 0.3333, 0.4732], ["Ga", 0.3333, 0.6667, 0.4732], ["Ga", 0.3333, 0.1667, 0.4732], ["Ga", 0.5, 0.5, 0.4732], ["Ga", 0.6667, 0.8333, 0.4732], ["Ga", 0.5, 0.0, 0.4732], ["Ga", 0.6667, 0.3333, 0.4732], ["Ga", 0.8333, 0.6667, 0.4732], ["Ga", 0.8333, 0.1667, 0.4732], ["N", 0.1667, 0.6667, 0.46], ["N", 0.3333, 1.0, 0.46], ["N", 0.1667, 0.1667, 0.46], ["N", 0.3333, 0.5, 0.46], ["N", 0.5, 0.8333, 0.46], ["N", 0.5, 0.3333, 0.46], ["N", 0.6667, 0.6667, 0.46], ["N", 0.8333, 1.0, 0.46], ["N", 0.6667, 0.1667, 0.46], ["N", 0.8333, 0.5, 0.46], ["N", 0.0, 0.8333, 0.46], ["N", 1.0, 0.3333, 0.46], ["Ga", 0.1667, 0.6667, 0.4195], ["Ga", 0.3333, 1.0, 0.4195], ["Ga", 0.1667, 0.1667, 0.4195], ["Ga", 0.3333, 0.5, 0.4195], ["Ga", 0.5, 0.8333, 0.4195], ["Ga", 0.5, 0.3333, 0.4195], ["Ga", 0.6667, 0.6667, 0.4195], ["Ga", 0.8333, 1.0, 0.4195], ["Ga", 0.6667, 0.1667, 0.4195], ["Ga", 0.8333, 0.5, 0.4195], ["Ga", 0.0, 0.8333, 0.4195], ["Ga", 1.0, 0.3333, 0.4195], ["N", 0.0, 0.5, 0.4062], ["N", 0.1667, 0.8333, 0.4062], ["N", 0.0, 0.0, 0.4062], ["N", 0.1667, 0.3333, 0.4062], ["N", 0.3333, 0.6667, 0.4062], ["N", 0.3333, 0.1667, 0.4062], ["N", 0.5, 0.5, 0.4062], ["N", 0.6667, 0.8333, 0.4062], ["N", 0.5, 0.0, 0.4062], ["N", 0.6667, 0.3333, 0.4062], ["N", 0.8333, 0.6667, 0.4062], ["N", 0.8333, 0.1667, 0.4062], ["Ga", 0.0, 0.5, 0.3657], ["Ga", 0.1667, 0.8333, 0.3657], ["Ga", 0.0, 0.0, 0.3657], ["Ga", 0.1667, 0.3333, 0.3657], ["Ga", 0.3333, 0.6667, 0.3657], ["Ga", 0.3333, 0.1667, 0.3657], ["Ga", 0.5, 0.5, 0.3657], ["Ga", 0.6667, 0.8333, 0.3657], ["Ga", 0.5, 0.0, 0.3657], ["Ga", 0.6667, 0.3333, 0.3657], ["Ga", 0.8333, 0.6667, 0.3657], ["Ga", 0.8333, 0.1667, 0.3657], ["N", 0.1667, 0.6667, 0.3525], ["N", 0.3333, 1.0, 0.3525], ["N", 0.1667, 0.1667, 0.3525], ["N", 0.3333, 0.5, 0.3525], ["N", 0.5, 0.8333, 0.3525], ["N", 0.5, 0.3333, 0.3525], ["N", 0.6667, 0.6667, 0.3525], ["N", 0.8333, 1.0, 0.3525], ["N", 0.6667, 0.1667, 0.3525], ["N", 0.8333, 0.5, 0.3525], ["N", 0.0, 0.8333, 0.3525], ["N", 1.0, 0.3333, 0.3525], ["H", 0.3333, 1.0, 0.3314], ["H", 0.1667, 0.1667, 0.3314], ["H", 0.3333, 0.5, 0.3314], ["H", 0.5, 0.8333, 0.3314], ["H", 0.6667, 0.6667, 0.3314], ["H", 0.6667, 0.1667, 0.3314], ["H", 0.8333, 0.5, 0.3314], ["H", 0.0, 0.8333, 0.3314], ["H", 1.0, 0.3333, 0.3314], ["Ga", 0.0016, 0.4998, 0.9998], ["Ga", 0.1646, 0.8328, 0.9999], ["Ga", 0.9996, 0.9997, 0.9991], ["Ga", 0.1673, 0.3325, 0.0009], ["Ga", 0.3308, 0.6695, 0.0017], ["Ga", 0.3318, 0.1626, 0.0008], ["Ga", 0.4959, 0.4977, 0.0025], ["Ga", 0.6653, 0.8303, 0.0008], ["Ga", 0.5005, 0.0015, 0.0004], ["Ga", 0.6636, 0.3344, 0.9986], ["Ga", 0.8279, 0.6671, 0.9999], ["Ga", 0.8354, 0.1681, 0.9989], ["N", 0.1657, 0.6673, 0.0143], ["N", 0.3327, 0.9968, 0.0137], ["N", 0.1672, 0.1661, 0.0136], ["N", 0.3301, 0.5016, 0.0132], ["N", 0.5002, 0.8334, 0.0135], ["N", 0.4976, 0.3322, 0.0138], ["N", 0.6607, 0.6646, 0.0147], ["N", 0.8305, 0.9979, 0.0126], ["N", 0.6688, 0.1699, 0.0122], ["N", 0.8323, 0.5, 0.0118], ["N", 0.9975, 0.8331, 0.0127], ["N", 0.0015, 0.3335, 0.0135], ["Ga", 0.1662, 0.6669, 0.0541], ["Ga", 0.3331, 0.9991, 0.0538], ["Ga", 0.1667, 0.1663, 0.0538], ["Ga", 0.3324, 0.5001, 0.0541], ["Ga", 0.5004, 0.8337, 0.054], ["Ga", 0.4999, 0.3327, 0.054], ["Ga", 0.6664, 0.6669, 0.0544], ["Ga", 0.8333, 0.0, 0.0533], ["Ga", 0.6675, 0.1676, 0.0531], ["Ga", 0.8331, 0.4999, 0.053], ["Ga", 0.9998, 0.8336, 0.0533], ["Ga", 0.0001, 0.3335, 0.0536], ["N", 0.0, 0.5, 0.067], ["N", 0.1667, 0.8333, 0.067], ["N", 0.0, 0.0, 0.067], ["N", 0.1667, 0.3333, 0.067], ["N", 0.3333, 0.6667, 0.067], ["N", 0.3333, 0.1667, 0.067], ["N", 0.5, 0.5, 0.067], ["N", 0.6667, 0.8333, 0.067], ["N", 0.5, 0.0, 0.067], ["N", 0.6667, 0.3333, 0.067], ["N", 0.8333, 0.6667, 0.067], ["N", 0.8333, 0.1667, 0.067], ["Ga", 0.0, 0.5, 0.1075], ["Ga", 0.1667, 0.8333, 0.1075], ["Ga", 0.0, 0.0, 0.1075], ["Ga", 0.1667, 0.3333, 0.1075], ["Ga", 0.3333, 0.6667, 0.1075], ["Ga", 0.3333, 0.1667, 0.1075], ["Ga", 0.5, 0.5, 0.1075], ["Ga", 0.6667, 0.8333, 0.1075], ["Ga", 0.5, 0.0, 0.1075], ["Ga", 0.6667, 0.3333, 0.1075], ["Ga", 0.8333, 0.6667, 0.1075], ["Ga", 0.8333, 0.1667, 0.1075], ["N", 0.1667, 0.6667, 0.1208], ["N", 0.3333, 1.0, 0.1208], ["N", 0.1667, 0.1667, 0.1208], ["N", 0.3333, 0.5, 0.1208], ["N", 0.5, 0.8333, 0.1208], ["N", 0.5, 0.3333, 0.1208], ["N", 0.6667, 0.6667, 0.1208], ["N", 0.8333, 1.0, 0.1208], ["N", 0.6667, 0.1667, 0.1208], ["N", 0.8333, 0.5, 0.1208], ["N", 0.0, 0.8333, 0.1208], ["N", 1.0, 0.3333, 0.1208], ["Ga", 0.1667, 0.6667, 0.1613], ["Ga", 0.3333, 1.0, 0.1613], ["Ga", 0.1667, 0.1667, 0.1613], ["Ga", 0.3333, 0.5, 0.1613], ["Ga", 0.5, 0.8333, 0.1613], ["Ga", 0.5, 0.3333, 0.1613], ["Ga", 0.6667, 0.6667, 0.1613], ["Ga", 0.8333, 1.0, 0.1613], ["Ga", 0.6667, 0.1667, 0.1613], ["Ga", 0.8333, 0.5, 0.1613], ["Ga", 0.0, 0.8333, 0.1613], ["Ga", 1.0, 0.3333, 0.1613], ["N", 0.0, 0.5, 0.1745], ["N", 0.1667, 0.8333, 0.1745], ["N", 0.0, 0.0, 0.1745], ["N", 0.1667, 0.3333, 0.1745], ["N", 0.3333, 0.6667, 0.1745], ["N", 0.3333, 0.1667, 0.1745], ["N", 0.5, 0.5, 0.1745], ["N", 0.6667, 0.8333, 0.1745], ["N", 0.5, 0.0, 0.1745], ["N", 0.6667, 0.3333, 0.1745], ["N", 0.8333, 0.6667, 0.1745], ["N", 0.8333, 0.1667, 0.1745], ["Ga", 0.0, 0.5, 0.215], ["Ga", 0.1667, 0.8333, 0.215], ["Ga", 0.0, 0.0, 0.215], ["Ga", 0.1667, 0.3333, 0.215], ["Ga", 0.3333, 0.6667, 0.215], ["Ga", 0.3333, 0.1667, 0.215], ["Ga", 0.5, 0.5, 0.215], ["Ga", 0.6667, 0.8333, 0.215], ["Ga", 0.5, 0.0, 0.215], ["Ga", 0.6667, 0.3333, 0.215], ["Ga", 0.8333, 0.6667, 0.215], ["Ga", 0.8333, 0.1667, 0.215], ["N", 0.1667, 0.6667, 0.2283], ["N", 0.3333, 1.0, 0.2283], ["N", 0.1667, 0.1667, 0.2283], ["N", 0.3333, 0.5, 0.2283], ["N", 0.5, 0.8333, 0.2283], ["N", 0.5, 0.3333, 0.2283], ["N", 0.6667, 0.6667, 0.2283], ["N", 0.8333, 1.0, 0.2283], ["N", 0.6667, 0.1667, 0.2283], ["N", 0.8333, 0.5, 0.2283], ["N", 0.0, 0.8333, 0.2283], ["N", 1.0, 0.3333, 0.2283], ["H", 0.3333, 1.0, 0.2494], ["H", 0.1667, 0.1667, 0.2494], ["H", 0.3333, 0.5, 0.2494], ["H", 0.5, 0.8333, 0.2494], ["H", 0.6667, 0.6667, 0.2494], ["H", 0.6667, 0.1667, 0.2494], ["H", 0.8333, 0.5, 0.2494], ["H", 0.0, 0.8333, 0.2494], ["H", 1.0, 0.3333, 0.2494], ["O", 0.5089, 0.5277, 0.6184], ["O", 0.2611, 0.6256, 0.7931], ["O", 0.0108, 0.0256, 0.9618], ["O", 0.3626, 0.529, 0.6659], ["O", 0.8485, 0.9284, 0.7602], ["O", 0.9992, 0.1517, 0.9123], ["Ge", 0.471, 0.9833, 0.8138], ["O", 0.0989, 0.5967, 0.8568], ["O", 0.8083, 0.6428, 0.8596], ["Ge", 0.1699, 0.9814, 0.6983], ["Ge", 0.5276, 0.0233, 0.7597], ["O", 0.2915, 0.6689, 0.7214], ["Ge", 0.9657, 0.5194, 0.8328], ["O", 0.9979, 0.9916, 0.6178], ["O", 0.547, 0.6755, 0.7229], ["O", 0.8734, 0.1575, 0.6151], ["Ge", 0.1498, 0.5506, 0.8889], ["O", 0.2077, 0.4502, 0.915], ["O", 0.1397, 0.9782, 0.6625], ["O", 0.6252, 0.7982, 0.9605], ["Ge", 0.4688, 0.2532, 0.6913], ["O", 0.1073, 0.429, 0.7519], ["O", 0.6878, 0.8774, 0.6186], ["Ge", 0.1349, 0.4513, 0.7873], ["O", 0.6248, 0.0124, 0.788], ["O", 0.6723, 0.5439, 0.8062], ["O", 0.2893, 0.1727, 0.8709], ["O", 0.4217, 0.372, 0.7107], ["O", 0.3415, 0.1382, 0.9635], ["Ge", 0.1634, 0.6812, 0.7028], ["O", 0.7848, 0.6784, 0.9643], ["O", 0.8637, 0.1326, 0.8196], ["O", 0.0404, 0.5118, 0.9628], ["O", 0.9452, 0.3306, 0.6659], ["O", 0.1812, 0.647, 0.6671], ["Ge", 0.4725, 0.7102, 0.8924], ["O", 0.6392, 0.5705, 0.6737], ["Mg", 0.551, 0.9902, 0.655], ["O", 0.9807, 0.4027, 0.8957], ["O", 0.8563, 0.6921, 0.6177], ["O", 0.3597, 0.7107, 0.6203], ["Ge", 0.1545, 0.6699, 0.9478], ["O", 0.8997, 0.233, 0.7171], ["Ge", 0.0038, 0.306, 0.6335], ["Ge", 0.8397, 0.9923, 0.637], ["O", 0.8097, 0.9829, 0.7033], ["O", 0.6377, 0.3261, 0.6187], ["O", 0.5034, 0.8589, 0.9116], ["Ge", 0.0454, 0.2039, 0.8263], ["O", 0.3399, 0.1031, 0.7077], ["Ge", 0.4867, 0.1801, 0.6308], ["O", 0.0018, 0.5296, 0.7074], ["Ge", 0.8806, 0.1473, 0.6853], ["O", 0.323, 0.6249, 0.8735], ["Ge", 0.6679, 0.6041, 0.8801], ["Ge", 0.508, 0.5046, 0.7339], ["O", 0.5333, 0.4329, 0.8708], ["Ge", 0.6385, 0.642, 0.9451], ["Mg", 0.7497, 0.9212, 0.7924], ["Ge", 0.4973, 0.8431, 0.9474], ["O", 0.4769, 0.6119, 0.9222], ["O", 0.0687, 0.0228, 0.7192], ["Ge", 0.4104, 0.6864, 0.8134], ["O", 0.3788, 0.9556, 0.7818], ["Ge", 0.8189, 0.688, 0.8235], ["O", 0.5322, 0.9381, 0.7293], ["Ge", 0.7671, 0.194, 0.8412], ["O", 0.9993, 0.1405, 0.6591], ["Ge", 0.3273, 0.442, 0.9363], ["Ge", 0.49, 0.4911, 0.6526], ["Ge", 0.9644, 0.3956, 0.7317], ["Mg", 0.1747, 0.1512, 0.6402], ["Ge", 0.5336, 0.5605, 0.7952], ["O", 0.1698, 0.684, 0.9125], ["O", 0.4458, 0.8334, 0.8321], ["O", 0.3295, 0.1593, 0.6164], ["O", 0.5218, 0.9941, 0.9625], ["O", 0.5594, 0.7352, 0.7905], ["O", 0.5086, 0.1994, 0.909], ["O", 0.4984, 0.0309, 0.6185], ["O", 0.6149, 0.7286, 0.8737], ["O", 0.8242, 0.8411, 0.819], ["O", 0.9441, 0.6854, 0.6661], ["O", 0.158, 0.8137, 0.9623], ["Ge", 0.0001, 0.8271, 0.6366], ["O", 0.1558, 0.3133, 0.8004], ["O", 0.1607, 0.3187, 0.6201], ["O", 0.4799, 0.5008, 0.9633], ["O", 0.3871, 0.326, 0.9228], ["O", 0.1431, 0.83, 0.6196], ["O", 0.4216, 0.5392, 0.8241], ["O", 0.1851, 0.3201, 0.9612], ["O", 0.6445, 0.3218, 0.7031], ["O", 0.7435, 0.0533, 0.6604], ["O", 0.9909, 0.4259, 0.8061], ["O", 0.464, 0.8087, 0.6769], ["Ge", 0.4372, 0.2848, 0.8899], ["O", 0.5565, 0.1921, 0.7545], ["Ge", 0.4693, 0.7733, 0.714], ["O", 0.3336, 0.6965, 0.9611], ["Ge", 0.9614, 0.242, 0.8872], ["O", 0.1013, 0.0753, 0.826], ["O", 0.0018, 0.4593, 0.6197], ["O", 0.8593, 0.8568, 0.6575], ["O", 0.5896, 0.1231, 0.8348], ["O", 0.9536, 0.6531, 0.8159], ["Ge", 0.0102, 0.1694, 0.9481], ["Ge", 0.3407, 0.6654, 0.6542], ["Ge", 0.8063, 0.7102, 0.6792], ["O", 0.081, 0.278, 0.8593], ["O", 0.7055, 0.6039, 0.9151], ["O", 0.8756, 0.1878, 0.9619], ["O", 0.3166, 0.986, 0.8321], ["O", 0.8137, 0.3697, 0.8449], ["O", 0.6573, 0.4997, 0.7458], ["O", 0.8345, 0.3934, 0.7522], ["Ge", 0.2449, 0.0817, 0.8401], ["O", 0.1603, 0.8283, 0.7115], ["O", 0.7928, 0.1369, 0.8738], ["Mg", 0.9684, 0.5216, 0.6574], ["O", 0.5, 0.1377, 0.6653], ["Ge", 0.6723, 0.3524, 0.7389], ["Ge", 0.4836, 0.2381, 0.9434], ["Ge", 0.888, 0.9241, 0.727], ["O", 0.4254, 0.4719, 0.7669], ["O", 0.8359, 0.7518, 0.7138], ["O", 0.419, 0.3101, 0.6597], ["O", 0.638, 0.3367, 0.9607]]}, "definitions": "The barrier for holes is the channel's valence edge less the insulator's, and that for electrons is the insulator's conduction edge less the channel's. By our own rule, the glass's valence edge passes over one filled level for every 20 anions, which in oxides usually puts it 0.2 to 0.7 eV under the highest, and with nitrogen can put it further. Its conduction edge passes over up to as many empty levels that are spread over fewer than ten atoms.", "run_times": ["r²SCAN and HSE06 on the channel's crystal (4 atoms): 11 s on 16 vCPUs (Intel Xeon).", "melt, quench and vibrations of the glass with PET-MAD, 6 runs (116 atoms): 2,576 to 3,053 s each on 4 vCPUs (AMD EPYC).", "r²SCAN relaxation of the glass in the DFT code, 6 runs (116 atoms): 198 to 528 s each on 16 vCPUs (AMD EPYC, Intel Xeon).", "levels of the glass in the DFT code, once with HSE06 and twice with dielectric-dependent PBE0, 6 runs (116 atoms): 455 to 645 s each on 16 vCPUs (AMD EPYC).", "melt and quench of the insulator on the channel with PET-MAD, 10 runs (296 atoms): 809 to 2,228 s each on 16 vCPUs (AMD EPYC, Intel Xeon).", "r²SCAN relaxation of the stack in the DFT code, 10 runs (386 atoms): 384 to 1,216 s each on 16 vCPUs (Intel Xeon)."]}